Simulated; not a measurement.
{"formula": "Ca3CuZn3", "space_group": "C2/m", "property": "optical response and colour of a metal", "method": {"name": "r²SCAN", "program": "dft", "known_error": "In our tests on 21 metals, its reflectance near 633 nm missed the measured one by 4 percentage points in the median, but by 19 to 28 in copper, TiN and AuAl₂, and in an earlier test by 38 in VN."}, "notes": ["The spectrum is that of independent particles, without local fields or spin–orbit coupling. The free electrons' damping isn't calculated, but taken as 0.1 eV. The transitions between bands are smeared by 0.1 eV, and their lifetimes, which would smooth peaks and dips, are left out.", "A reflectance is a flat surface's at normal incidence, and the colour is that of its mirror reflection in daylight. They and ε are means over polarisations. The film is free-standing and has that mean ε, and the sunlight is AM1.5G. The sphere is far smaller than the wavelength, and a value for a range is a mean over photon energy.", "The lowest plasmon is taken as the first energy at which ε₁ rises through zero with an ε₂ under 2, or under 5 if that zero is sharp. The strongest peak of energy loss can lie far higher. Over 8 eV ε₁ often grazes zero, so the plasmon can be many eV wide, and another zero could have counted. Its energy hasn't been tested against measurement."], "structure": {"cell": {"a": 10.589, "b": 4.394, "c": 14.899, "beta": 110.2}, "sites": [["Ca", "4i", 0.0372, 0, 0.3884], ["Ca", "4i", 0.1064, 0, 0.921], ["Ca", "4i", 0.26, 0, 0.238], ["Cu", "4i", 0.2548, 0, 0.5988], ["Zn", "4i", 0.357, 0, 0.4614], ["Zn", "4i", 0.4026, 0, 0.9204], ["Zn", "4i", 0.4377, 0, 0.7592]], "relaxed_in": "r²SCAN", "starting_structure": "a calculated one from the Alexandria database"}, "values": {"unscreened_plasma_energy_of_free_electrons_eV": 3.64, "least_unscreened_plasma_energy_over_polarisations_eV": 2.42, "polarisation_of_plasmon_and_onset": "in the direction in which the crystal conducts best", "lowest_plasmon_eV": 11.1, "interband_onset_eV": null, "reflectance_percent": {"450 nm": 66, "550 nm": 67, "633 nm": 72, "650 nm": 73}, "permittivity_at_633_nm": {"ε1": -12, "ε2": 9.9}, "interband_ε2": {"0.5 eV": 99, "0.75 eV": 50, "1 eV": 30, "1.25 eV": 21, "1.5 eV": 17, "2 eV": 9.4, "3 eV": 4.1, "5 eV": 3.3}, "plasmonic_quality_−ε1/ε2_at_633_nm": 1.2, "colour_CIELAB": {"L*": 86, "a*": 3, "b*": 2, "C*": 4}, "sunlight_absorbed_by_an_opaque_piece_percent": 27, "daylight_through_a_10_nm_film_percent": 40, "width_of_hyperbolic_range_eV": 0.0, "absorption_of_a_small_sphere_in_water_um2_per_um3": {"400 to 700 nm": 34, "700 to 1350 nm": 4.1}, "mean_interband_ε2_from_800_to_2500_nm": 38}, "ground_state": {"method": "r²SCAN", "program": "dft", "energy_above_hull_meV_per_atom": 11, "magnetic_order": "none"}, "notes_on_the_results": {"notes": ["The free electrons' plasma energy is 3.64 eV (4.4 along b, 3.8 nearly perpendicular to the ab plane and 2.4 at 4° from a). The plasmon is given for light polarised in the direction in which the crystal conducts best. That polarisation's ε₁ first rises through zero at 4.25 eV, but with an ε₂ of 3.0 that is too damped to count as a plasmon. With such a loss a zero counts only if its width is under a fifth of its energy, and this one's width is 2.32 eV. The lowest zero that is sharp, or has little loss, is the plasmon at 11.10 eV.", "For light polarised in the direction in which the crystal conducts best, the ε₂ of the transitions between bands is already over 1 at 0.3 eV, the lowest energy that is looked at, so no onset is given. A clear window, in which it stays under 1 just above the plasmon, is looked for only where the plasmon lies under 5 eV.", "At 633 nm, depending on the polarisation, the reflectance runs from 68 to 75%, a contrast of 6 points by the unrounded values.", "Between 0.5 and 5 eV, a small sphere of it in water absorbs with its most prominent peak at 3.42 eV, where its cross-section for each volume is 103 μm² per μm³ and ε is −2.7 + 2.7i for the polarisation that absorbs most. The sphere's plasmon needs ε₁ near −3.5 and a small ε₂.", "From 4.26 eV to 4.84 eV, ε₁ is negative for one polarisation and positive for another. But to count as hyperbolic it has to be larger in size than ε₂ in both, and no such range is 0.05 eV wide. Within that stretch it comes nearest at 4.44 eV, where ε is −2.5 + 3.1i nearly perpendicular to the bc plane and 0.35 + 3.5i along b."]}, "run_times": {"this_property": ["r²SCAN single point with independent-particle optics (14 atoms, 225 k-points, 209 bands, k·p interpolation between the k-points): 84 s on 16 vCPUs (AMD EPYC)."]}}